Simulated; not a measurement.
{"formula": "Li3AgBr4", "space_group": "Pmn2_1", "property": "Bader charges", "method": {"name": "r²SCAN+rVV10, with Bader's analysis of the density", "program": "our DFT code", "known_error": "In our tests on over 100 crystals, our DFT code's and VASP's mean charges of an element differed by 0.01 e in the median, and by about 0.3 e at most, in perchlorates, where our DFT code's match a calculation with all the electrons."}, "notes": ["A Bader charge is not an oxidation state: in a salt it's usually smaller, and in an alloy it also counts how the atoms share the space.", "Our own script averages the atoms' charges, and gives any maximum of the density on a bond between two like atoms of a non-metal or metalloid to those atoms.", "The remaining notes are on the crystal's structure and ground state.", "r²SCAN+rVV10 puts Cu's and Ag's filled d levels too high, so such a compound's gap is typically 1 to 2 eV too narrow, and can close."], "structure": {"cell": {"a": 8.37, "b": 7.235, "c": 6.762}, "sites": [["Li", "2a", 0, 0.171, 0], ["Li", "4b", 0.2492, 0.6661, 0.0017], ["Ag", "2a", 0, 0.8345, 0.4986], ["Br", "2a", 0, 0.1861, 0.6294], ["Br", "2a", 0, 0.8379, 0.0994], ["Br", "4b", 0.2377, 0.3412, 0.1307]], "relaxed_in": "r²SCAN+rVV10", "starting_structure": "a calculated one from the Alexandria database"}, "values": {"mean_charges_e": {"Li": 0.9, "Ag": 0.48, "Br": -0.79}, "mean_basin_volumes_Å3": {"Li": 3.8, "Ag": 24.5, "Br": 42.0}}, "ground_state": {"method": "r²SCAN+rVV10", "program": "our DFT code", "energy_above_hull_meV_per_atom": 28, "magnetic_order": "none"}, "run_times": {"this_property": ["Our DFT code, r²SCAN+rVV10 single point with Bader charges (16 atoms, 96 k-points): 12 s on 16 vCPUs (AMD EPYC)."]}}